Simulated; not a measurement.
{"material": "amorphous SiO₂/largely crystalline HfO₂ with an oxide layer of 75% Ti and 25% Lu", "family": "dipole layers between amorphous silica and largely crystalline hafnia", "design": {"dopant": "Ti", "codopant": "Lu", "share": 25}, "added_cations_1e14_per_cm2": {"Lu": 1.81, "Ti": 5.44}, "method": "Learned potentials made this structure. NEP89 quenched the two films, and PET-MAD relaxed them, and then, with every mass set to 25 u, melted the middle of the stack at 5000 K, held it at 3200 K for 4.5 ps, cooled it to 1400 K in 9 ps and then to 100 K, and relaxed it. r²SCAN at 500 eV (PAW, Γ point, dipole correction) then relaxed it for up to 12 steps, towards 0.12 eV/Å. Atoms tagged 0 stayed where the potentials put them, and those tagged 2 moved as one body. The undoped stacks' and crystalline oxides' values were calculated beforehand in the DFT code, with the same PAW files. A threshold shift is the vacuum step of a blank, which is the same stack with a layer of HfO₂, less this stack's.", "check_against_measurements": "This method missed its check: for six elements, differences between mean shifts were 0.32 V off, where 0.25 was allowed and predicting no change gives 0.44. That supports a large change's direction, and not its size. The other quantities are unchecked. No measured shift was compared for Lu. Measured with Ti alone, in other stacks: about +0.25 V for 1 nm of its oxide (Maeng et al., Applied Physics Letters 96, 082905, 2010).", "limits": "There is no silicon channel, gate metal or fixed charge, and the layer was put at the interface by hand. The potentials have no explicit long-range electrostatics. PET-MAD's energies favour large dipoles more than r²SCAN's do, so it probably exaggerates differences between layers. The slab's free faces can set its gap. The melt's height is fixed by an assumed volume for each oxide, which the added thickness mostly repeats.", "note": "This is one small glass. Its step scatters from glass to glass by 0.6 to 1.2 V, depending on the layer, so only the mean of many is a prediction. A state's shares are as the DFT code divides it among the atoms, and another division would give other shares.", "zero_of_the_shifts": "The blank only adds HfO₂ to HfO₂, which should shift nothing, yet its vacuum step lies 0.26 ± 0.05 V from that of the stack with no layer, for an unknown cause. So the zero of these shifts is unsure by about that much, and those from the blank were mostly more negative than the measured ones. This layer's mean shift is negative from the blank and positive from the stack with no layer, so the calculation doesn't show which way it moves a threshold.", "threshold_shift_of_all_cells_V": {"mean": -0.099, "standard_error": 0.064, "cells": 126, "mean_from_the_stack_with_no_layer": 0.167}, "r2SCAN": {"vacuum_step_hafnia_less_silica_eV": -0.43, "slab_gap_eV": 3.037, "highest_filled_state_shares": {"O": 0.95, "Si": 0.03, "Hf": 0.02, "Ti": 0.0, "Lu": 0.0}, "lowest_empty_state_shares": {"O": 0.2, "Si": 0.01, "Hf": 0.02, "Ti": 0.77, "Lu": 0.0}, "threshold_shift_V": -1.154, "largest_force_left_eV_per_angstrom": 0.048, "dopants": {"Lu": {"effective_coordination_number": 4.55, "oxygen_bond_angstrom": 2.184, "share_of_its_oxygens_on_Si": 0.4, "share_of_its_oxygens_on_Hf": 0.5}, "Ti": {"effective_coordination_number": 4.25, "oxygen_bond_angstrom": 1.871, "share_of_its_oxygens_on_Si": 0.36, "share_of_its_oxygens_on_Hf": 0.6}}, "Si_O_Si_bridges": 42, "oxygens_on_one_Si": 12, "O_O_bonds": 0}, "structure_from_the_learned_potentials": {"cell_angstrom": [10.5, 10.5, 29.0], "elements": "O O Si O O O O Si O O O Si O O O Si O Si Si O O O O O O O Si O Si Si O O O Si O O Si O Si O Si O O O O Si O O Si O Si O O O O Si O O Si O O Si Si O O Si Si O Si Si O O O Hf O Hf O Hf Hf Hf Hf Hf O O O O O Hf O O O O O O O Hf O Hf O Hf O Hf O O Hf O Hf O Hf O O O Hf O O O O Hf O O O O O Hf O Hf Hf O O O Hf O Hf O O O O Hf O Hf O O O O O O O Ti O O Ti O Ti O Ti Lu O O Lu O O O Ti O O O Ti", "tags": "01110110011110011111010011011001010100000110011000001100011110110000110111122212122222121112121122212221112212111122212212121121121111112222212111111111111111111111111", "positions_angstrom": [[8.967, 6.445, 8.31], [10.202, 10.347, 13.385], [1.385, 3.294, 12.084], [4.982, 6.719, 9.928], [9.405, 0.626, 8.196], [5.306, 2.739, 14.28], [9.108, 4.763, 10.377], [9.169, 3.607, 6.441], [5.308, 5.463, 5.482], [5.493, 4.928, 18.083], [1.692, 6.582, 13.388], [9.103, 4.646, 12.002], [3.833, 8.191, 11.796], [7.286, 8.563, 8.073], [1.901, 3.538, 7.723], [0.621, 0.27, 12.117], [8.274, 0.374, 10.583], [2.059, 4.326, 9.131], [9.51, 10.446, 9.633], [2.714, 9.25, 9.609], [4.008, 9.13, 7.562], [3.641, 4.685, 9.242], [6.119, 5.39, 7.915], [0.86, 5.498, 8.983], [3.372, 0.352, 11.327], [8.07, 8.663, 12.64], [3.455, 10.267, 8.558], [0.106, 4.205, 12.371], [2.876, 9.323, 11.208], [6.698, 5.622, 6.363], [3.082, 10.198, 5.4], [0.236, 0.454, 10.551], [2.336, 0.606, 7.734], [7.664, 7.245, 11.968], [7.866, 4.524, 6.016], [10.163, 7.467, 15.872], [9.377, 0.523, 6.569], [7.292, 7.122, 6.007], [1.704, 3.716, 6.12], [3.676, 7.601, 5.267], [1.979, 0.696, 6.139], [1.481, 9.337, 12.038], [6.124, 6.903, 12.324], [3.804, 6.419, 7.447], [4.608, 0.813, 9.081], [2.88, 5.539, 13.447], [5.851, 10.038, 11.111], [8.884, 2.026, 6.116], [8.414, 7.812, 8.984], [9.402, 3.874, 8.026], [4.685, 5.792, 8.638], [0.396, 0.261, 5.991], [1.804, 3.485, 10.522], [5.23, 1.982, 11.715], [2.661, 4.949, 5.557], [9.754, 5.168, 8.931], [0.123, 4.007, 5.758], [2.387, 3.897, 13.279], [5.41, 1.455, 13.3], [3.887, 5.654, 12.177], [7.718, 7.381, 10.368], [7.172, 8.71, 6.439], [5.461, 2.453, 15.932], [3.571, 5.372, 14.902], [8.358, 9.813, 6.07], [4.127, 9.036, 5.946], [3.829, 6.07, 5.864], [2.122, 2.226, 5.563], [4.716, 6.865, 11.518], [4.821, 0.757, 10.736], [5.762, 9.239, 5.774], [9.607, 8.841, 9.366], [1.821, 9.604, 14.757], [3.624, 10.222, 15.563], [9.009, 4.843, 17.848], [3.863, 9.503, 22.198], [0.362, 5.621, 23.678], [2.11, 1.666, 23.302], [3.885, 8.622, 18.314], [7.359, 4.259, 22.208], [7.214, 8.584, 18.625], [2.112, 6.918, 23.306], [9.101, 5.669, 21.727], [7.363, 8.066, 23.733], [9.099, 0.418, 21.715], [0.361, 8.064, 23.729], [3.783, 9.774, 20.059], [0.361, 4.255, 22.204], [8.822, 9.811, 18.176], [7.449, 1.769, 19.773], [5.64, 2.335, 18.211], [5.614, 8.388, 21.918], [4.156, 3.379, 16.428], [2.11, 5.668, 21.723], [0.454, 1.865, 19.802], [0.038, 8.582, 17.941], [7.358, 2.814, 23.731], [7.36, 9.504, 22.199], [9.108, 3.142, 21.915], [8.964, 5.947, 19.623], [9.11, 8.388, 21.914], [0.36, 9.504, 22.2], [7.355, 0.372, 23.673], [0.109, 7.16, 19.638], [7.453, 3.28, 18.354], [7.181, 6.53, 15.818], [9.107, 1.668, 23.301], [5.609, 3.142, 21.917], [2.193, 0.69, 19.449], [5.612, 5.67, 21.725], [4.102, 4.57, 20.167], [9.221, 2.291, 18.069], [0.492, 3.397, 18.34], [3.869, 1.834, 19.921], [3.862, 0.369, 23.672], [2.112, 3.139, 21.912], [0.361, 2.812, 23.724], [9.234, 0.754, 19.552], [5.608, 0.419, 21.713], [3.861, 8.063, 23.729], [2.217, 4.818, 18.346], [2.111, 8.389, 21.914], [1.984, 7.772, 18.135], [5.612, 6.918, 23.311], [7.308, 9.788, 20.187], [3.868, 3.407, 18.568], [5.609, 1.664, 23.302], [5.578, 7.36, 18.1], [2.909, 10.304, 17.649], [0.353, 0.371, 23.671], [5.63, 0.769, 19.645], [6.999, 0.948, 13.337], [1.941, 6.251, 19.638], [0.237, 10.284, 16.631], [3.857, 7.038, 19.791], [0.221, 4.6, 19.998], [7.358, 5.622, 23.689], [9.11, 6.919, 23.311], [3.858, 2.811, 23.731], [3.861, 4.255, 22.205], [2.108, 0.416, 21.719], [4.188, 8.359, 16.161], [3.861, 5.621, 23.68], [0.478, 9.828, 19.669], [4.444, 0.246, 13.736], [9.705, 1.976, 14.949], [2.178, 2.292, 18.115], [8.415, 3.155, 14.647], [8.167, 3.609, 12.812], [7.182, 6.996, 19.955], [5.46, 6.002, 19.653], [1.24, 1.732, 12.484], [7.4, 10.259, 12.026], [5.162, 0.912, 16.123], [0.572, 0.632, 15.159], [5.139, 6.326, 16.244], [7.435, 4.453, 20.013], [8.78, 7.329, 17.964], [0.535, 8.158, 14.016], [8.755, 6.175, 12.513], [7.011, 3.044, 16.133], [2.245, 1.587, 15.275], [2.532, 3.433, 15.359], [5.676, 9.861, 18.23], [9.108, 4.686, 15.165], [1.142, 3.856, 16.222], [8.845, 6.164, 16.291]]}, "structure_after_r2SCAN": {"cell_angstrom": [10.5, 10.5, 29.0], "elements": "O O Si O O O O Si O O O Si O O O Si O Si Si O O O O O O O Si O Si Si O O O Si O O Si O Si O Si O O O O Si O O Si O Si O O O O Si O O Si O O Si Si O O Si Si O Si Si O O O Hf O Hf O Hf Hf Hf Hf Hf O O O O O Hf O O O O O O O Hf O Hf O Hf O Hf O O Hf O Hf O Hf O O O Hf O O O O Hf O O O O O Hf O Hf Hf O O O Hf O Hf O O O O Hf O Hf O O O O O O O Ti O O Ti O Ti O Ti Lu O O Lu O O O Ti O O O Ti", "tags": "01110110011110011111010011011001010100000110011000001100011110110000110111122212122222121112121122212221112212111122212212121121121111112222212111111111111111111111111", "positions_angstrom": [[8.967, 6.445, 8.31], [10.111, 10.506, 13.202], [1.373, 3.404, 12.086], [4.979, 6.778, 9.882], [9.405, 0.626, 8.196], [5.379, 3.095, 14.115], [9.08, 4.806, 10.356], [9.169, 3.607, 6.441], [5.308, 5.463, 5.482], [5.515, 5.416, 17.906], [1.594, 6.77, 13.179], [9.085, 4.778, 11.974], [3.921, 8.31, 11.799], [7.286, 8.563, 8.073], [1.901, 3.538, 7.723], [0.649, 0.392, 12.017], [8.387, 0.409, 10.617], [2.062, 4.341, 9.125], [9.566, 10.451, 9.623], [2.733, 9.262, 9.621], [4.008, 9.13, 7.562], [3.648, 4.687, 9.235], [6.119, 5.39, 7.915], [0.86, 5.498, 8.983], [3.409, 0.434, 11.302], [7.986, 8.748, 12.698], [3.455, 10.267, 8.558], [0.051, 4.248, 12.359], [2.922, 9.407, 11.208], [6.698, 5.622, 6.363], [3.082, 10.198, 5.4], [0.348, 0.523, 10.43], [2.336, 0.606, 7.734], [7.651, 7.345, 11.972], [7.866, 4.524, 6.016], [10.18, 7.825, 15.747], [9.377, 0.523, 6.569], [7.292, 7.122, 6.007], [1.704, 3.716, 6.12], [3.676, 7.601, 5.267], [1.979, 0.696, 6.139], [1.508, 9.454, 11.999], [6.125, 6.907, 12.302], [3.804, 6.419, 7.447], [4.608, 0.813, 9.081], [2.802, 5.758, 13.327], [5.929, 10.193, 11.151], [8.884, 2.026, 6.116], [8.414, 7.812, 8.984], [9.402, 3.874, 8.026], [4.685, 5.792, 8.638], [0.396, 0.261, 5.991], [1.798, 3.539, 10.527], [5.248, 2.167, 11.58], [2.661, 4.949, 5.557], [9.754, 5.168, 8.931], [0.123, 4.007, 5.758], [2.341, 4.099, 13.254], [5.453, 1.763, 13.196], [3.814, 5.766, 12.058], [7.694, 7.469, 10.372], [7.172, 8.71, 6.439], [5.453, 2.878, 15.786], [3.483, 5.751, 14.783], [8.358, 9.813, 6.07], [4.127, 9.036, 5.946], [3.829, 6.07, 5.864], [2.122, 2.226, 5.563], [4.733, 6.943, 11.471], [4.86, 0.853, 10.719], [5.762, 9.239, 5.774], [9.624, 8.841, 9.358], [1.803, 9.964, 14.593], [3.576, 10.649, 15.439], [8.993, 5.356, 17.703], [3.865, 10.104, 22.022], [0.363, 6.222, 23.502], [2.112, 2.267, 23.125], [3.895, 9.128, 18.18], [7.36, 4.86, 22.032], [7.218, 9.121, 18.464], [2.113, 7.519, 23.13], [9.103, 6.27, 21.55], [7.365, 8.668, 23.557], [9.101, 1.019, 21.539], [0.363, 8.665, 23.553], [3.795, 10.341, 19.887], [0.362, 4.856, 22.027], [8.836, 10.333, 18.039], [7.441, 2.338, 19.619], [5.63, 2.828, 18.044], [5.616, 8.989, 21.741], [4.174, 3.833, 16.259], [2.112, 6.269, 21.547], [0.464, 2.415, 19.612], [0.034, 9.081, 17.843], [7.36, 3.415, 23.555], [7.362, 10.106, 22.022], [9.109, 3.743, 21.738], [8.958, 6.504, 19.463], [9.112, 8.989, 21.738], [0.361, 10.105, 22.024], [7.357, 0.973, 23.496], [0.108, 7.708, 19.498], [7.424, 3.812, 18.212], [7.164, 6.961, 15.655], [9.108, 2.269, 23.124], [5.611, 3.743, 21.741], [2.196, 1.237, 19.269], [5.614, 6.272, 21.548], [4.097, 5.142, 19.981], [9.206, 2.822, 17.898], [0.48, 3.927, 18.174], [3.856, 2.393, 19.748], [3.864, 0.97, 23.495], [2.114, 3.74, 21.736], [0.363, 3.413, 23.548], [9.224, 1.308, 19.381], [5.61, 1.02, 21.537], [3.863, 8.664, 23.552], [2.238, 5.351, 18.14], [2.113, 8.99, 21.738], [1.986, 8.284, 17.992], [5.614, 7.519, 23.135], [7.307, 10.369, 20.0], [3.88, 3.939, 18.404], [5.61, 2.266, 23.125], [5.593, 7.85, 17.943], [2.889, 10.798, 17.494], [0.354, 0.972, 23.495], [5.62, 1.297, 19.472], [7.006, 1.175, 13.28], [1.951, 6.771, 19.459], [0.236, 10.708, 16.476], [3.869, 7.589, 19.643], [0.24, 5.172, 19.812], [7.359, 6.223, 23.512], [9.111, 7.52, 23.134], [3.859, 3.412, 23.554], [3.863, 4.856, 22.029], [2.11, 1.017, 21.542], [4.173, 8.808, 16.033], [3.862, 6.222, 23.504], [0.481, 10.38, 19.519], [4.427, 0.612, 13.641], [9.686, 2.3, 14.767], [2.19, 2.832, 17.897], [8.396, 3.518, 14.594], [8.06, 3.832, 12.77], [7.194, 7.58, 19.815], [5.481, 6.54, 19.493], [1.265, 1.832, 12.472], [7.474, 10.403, 12.081], [5.11, 1.352, 15.997], [0.534, 0.972, 14.967], [5.119, 6.78, 16.104], [7.398, 5.044, 19.838], [8.769, 7.847, 17.793], [0.558, 8.417, 13.909], [8.814, 6.326, 12.449], [6.997, 3.467, 16.018], [2.174, 1.966, 15.173], [2.45, 3.787, 15.353], [5.667, 10.367, 18.069], [9.082, 5.071, 15.04], [1.004, 4.302, 16.075], [8.826, 6.59, 16.151]]}, "run_times": ["melt and quench of 2 cells with the learned potential PET-MAD, 64 runs (167 atoms): 2,076 to 5,847 s each on 4 vCPUs (AMD EPYC, Intel Xeon).", "r²SCAN relaxation, 128 runs (167 atoms): 122 to 1,165 s each on 16 vCPUs (AMD EPYC, Intel Xeon).", "HSE06 single point, 4 runs (167 atoms): 754 to 1,381 s each on 16 vCPUs (Intel Xeon)."]}